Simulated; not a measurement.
{"formula": "LiCaGaF6", "space_group": "P-31c", "property": "Bader charges", "method": {"name": "r²SCAN, with Bader's analysis of the density", "program": "our DFT code", "known_error": "In our tests on over 100 crystals, our DFT code's and VASP's mean charges of an element differed by 0.01 e in the median, and by about 0.3 e at most, in perchlorates, where our DFT code's match a calculation with all the electrons."}, "notes": ["A Bader charge is not an oxidation state: in a salt it's usually smaller, and in an alloy it also counts how the atoms share the space.", "Our own script averages the atoms' charges, and gives any maximum of the density on a bond between two like atoms of a non-metal or metalloid to those atoms.", "The remaining notes are on the crystal's structure and ground state.", "The gap of a halide in r²SCAN is typically 25 to 35% too narrow, by our tests."], "values": {"mean_charges_e": {"Li": 0.92, "Ca": 1.72, "Ga": 2.2, "F": -0.81}, "mean_basin_volumes_Å3": {"Li": 2.8, "Ca": 12.0, "Ga": 6.4, "F": 14.6}}, "structure": {"cell": {"a": 5.065, "c": 9.771}, "sites": [["Li", "2c", "1/3", "2/3", 0.25], ["Ca", "2b", 0, 0, 0], ["Ga", "2d", "2/3", "1/3", 0.25], ["F", "12i", 0.017, 0.3665, 0.6407]], "relaxed_in": "r²SCAN", "starting_structure": "a calculated one from the Materials Project"}, "ground_state": {"method": "r²SCAN", "program": "our DFT code", "energy_above_hull_meV_per_atom": 0, "magnetic_order": "none"}, "run_times": {"this_property": ["Our DFT code, r²SCAN single point with Bader charges (18 atoms, 256 k-points): 15 s on 4 vCPUs (AMD EPYC)."]}}